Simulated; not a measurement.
{"formula": "MgSe2", "space_group": "Pa-3", "property": "band gap", "method": {"name": "HSE06, without phonons or spin–orbit coupling, but for the values that name the coupling", "program": "dft", "known_error": "In our tests on 150 semiconductors to which it gave 1 to 4 eV, HSE06 missed the measured gap by 0.3 eV on average, and was up to about 1 eV too narrow in ionic ones."}, "notes": ["HSE06's band edges were sought on its k-mesh, at points where the ground state's bands lie at or near their edges, and where its own levels pointed to a narrower gap. So a place that symmetry doesn't fix is usually taken from those bands, and is only rough.", "Coordinates of k are in the reciprocal axes of the conventional cell."], "values": {"band_gap_eV": 2.64, "gap_type": "indirect", "valence_top_at": "near k = (0.19, 0, 0)", "conduction_bottom_at": "near k = (0.25, 0.25, 0.25)", "least_direct_gap_eV": 2.87, "least_direct_gap_at": "Γ", "band_gap_with_spin_orbit_eV": 2.63}, "structure": {"cell": {"a": 6.473}, "sites": [["Mg", "4a", 0, 0, 0], ["Se", "8c", 0.394, 0.394, 0.394]], "relaxed_in": "r²SCAN", "starting_structure": "a calculated one from the Materials Project"}, "ground_state": {"method": "r²SCAN", "program": "dft", "energy_above_hull_meV_per_atom": 0, "band_gap_eV": 2.08, "magnetic_order": "none"}, "notes_on_the_results": {"notes": ["The gap with spin–orbit coupling is HSE06's, less the 0.01 eV that the coupling takes from the gap in r²SCAN on this structure."]}, "run_times": {"this_property": ["HSE06 single point with band energies (12 atoms, 32 k-points, bands at 2 k-points): 20 s on 16 vCPUs (AMD EPYC).", "r²SCAN+SOC single point with band energies (12 atoms, 32 k-points, with a search for the band edges): 1.8 min on 16 vCPUs (AMD EPYC).", "Together these used 33 vCPU-minutes.", "Of these, the runs added for a study of the band edges with spin–orbit coupling used 28 vCPU-minutes."]}}